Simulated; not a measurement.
{"what": "The least recoil energy that knocks F off a surface, as in sputtering and in the ion step of plasma atomic layer etching", "surface": "fluorinated wurtzite ZnO(0001), with 5.6 bridging F per nm²", "kick": "It's given to the F atom, along the outward normal.", "series": "Other records change the material, its ending, the modifier, its coverage, the kicked atoms or the angle.", "method": "Born–Oppenheimer molecular dynamics in plane-wave PAW DFT, with r²SCAN in VASP, a cutoff of 400 eV and no dipole correction. It has Γ alone, Gaussian smearing of 0.08 eV, whose free energy it follows, and the PAW files F, H, O and Zn.", "search": "The kicked atoms are given one common velocity, and the rest start still, at 0 K. Velocity Verlet moves them on VASP's forces, with no thermostat and a time step that keeps each move under about 0.1 Å. As bonds stretch, the electrons are solved again from spin-polarised starts, and a lower state is taken. A trial near the threshold then goes back to about where that state became the lower. The energy that it still gains is added to the outward motion of the kicked atoms and their ligands. A trial ends once the leading atom has turned back, or has come clear, with whatever it carries, by 2.5 Å more than the covalent radii's sum and at least 4 Å, or by 0.8 Å less once it's over the whole slab and pulled by under 0.2 eV/Å. One that does neither in 1.6 ps or 700 steps, or that nears the slab's next image, counts as not leaving. One that is clear counts as leaving if it has energy to spare. That is its kinetic energy along the normal, less the binding that remains and the numerical drift of the total energy, of which a hot molecule, or one with atoms that weren't kicked, is charged only its rise's share. The binding comes from the slab and the fragment calculated apart, each neutral and as it stands. Kicks are tried until one that takes it off and one that doesn't lie within 6%. That assumes that a stronger kick never does less, which can fail where the atom runs into others or can take them with it. Where that seemed likely, a weaker kick was tried too.", "limits": "This is one site and one direction, and counts only the first flight. What leaves is taken to be neutral, and the electrons stay in their lowest state that was found. Their total spin is free to change, which a real flight may be too quick for, and would then cost more. There are no vibrations, which would spread the threshold, and no spin–orbit coupling, which would lower it for a heavy open-shell atom. It isn't the ion energy at which sputtering begins, since an ion passes on only part of its energy, and that has to be turned outwards.", "check_against_measurements": "Three thresholds in r²SCAN were checked against electron-beam damage. A threshold's largest part is the energy to free an atom, which was checked by 24 elements' cohesive energies, without zero-point or spin–orbit terms. In r²SCAN those are a mean of 0.36 eV (6%) off, and the differences between elements 0.51 eV (25%), of which 94% have the right sign. The three thresholds meet the marks that were set beforehand, and those differences miss theirs, of 20%. Neither check has a surface of this sort, so it's unchecked.", "slab": "Zn₄₈F₆H₆O₄₈, over 108 Å². The slab was cut from the bulk crystal, with 4 bilayers, of which the lowest 2 are held. It has one F for every two top Zn, at places that were sought with the learned potential PET-MAD and ranked in r²SCAN+rVV10. Its back has H on half of the O, which fills its bands. The slab is undoped, so the field of the crystal's spontaneous polarisation isn't screened by carriers. Its lattice is r²SCAN+rVV10's, from our DFT code. Its free atoms were relaxed in r²SCAN in VASP, to a largest force of 0.03 eV/Å.", "doubts": ["Some of these results are doubtful; see the notes after them."], "the_kicked_atoms": {"about": "In r²SCAN, before the kick. Bonds are judged by distance, up to 1.25 times the covalent radii's sum, but none is counted between a compound's cations, and only one for an H on a non-metal. Bader's charges scatter by about 0.1 e between like atoms.", "kicked_mass_Da": 19.0, "depth_of_the_F_under_the_highest_atom_Å": 0.01, "bonds_to_the_rest_Å": {"F–Zn": [2.1, 2.19, 2.19]}, "Bader_charges_e": {"the_kicked_F": -0.78, "mean_of_the_atoms_that_hold_it": {"Zn": 1.34}}, "the_slab's_gap_on_these_k_points_eV": 1.64}, "trials_in_r²SCAN": [{"kick_eV": 5.264, "outcome": "F comes clear, but would fall back", "after_fs": 57, "steps_calculated": 34, "highest_rise_Å": 2.84, "kinetic_energy_along_the_normal_eV": 1.15, "binding_that_remains_eV": 1.22, "spare_eV": -0.12, "gained_by_changes_of_spin_state_eV": 0.02, "drift_of_the_total_energy_%_of_the_kick": 1.1}, {"kick_eV": 5.553, "outcome": "F leaves", "after_fs": 54, "steps_calculated": 34, "highest_rise_Å": 2.85, "kinetic_energy_along_the_normal_eV": 1.43, "binding_that_remains_eV": 1.22, "spare_eV": 0.16, "gained_by_changes_of_spin_state_eV": 0.02, "drift_of_the_total_energy_%_of_the_kick": 1.0}, {"kick_eV": 7.889, "outcome": "F leaves", "after_fs": 39, "steps_calculated": 34, "highest_rise_Å": 2.86, "kinetic_energy_along_the_normal_eV": 3.72, "binding_that_remains_eV": 1.2, "spare_eV": 2.47, "gained_by_changes_of_spin_state_eV": 0.02, "drift_of_the_total_energy_%_of_the_kick": 0.5}], "the_slowest_flight_that_left": {"about": "In r²SCAN, after the kick of 5.553 eV. The rise, the kinetic energy and the pull are along the normal, for the centre of mass of the kicked atoms with any ligands that hung on them, less any that have broken away. Their moment is that within the PAW spheres, which hold only part of it.", "columns": ["fs", "rise_Å", "kinetic_energy_eV", "the_cell's_potential_energy_eV", "pull_back_eV_per_Å", "moment_μB"], "rows": [[7.32, 0.54, 4.87, 0.69, 2.13, 0.0], [15.45, 1.07, 3.66, 1.88, 2.26, 0.0], [23.26, 1.51, 2.75, 2.76, 1.86, 0.0], [34.26, 2.05, 1.97, 3.53, 1.08, 0.0], [46.98, 2.58, 1.55, 3.87, 0.57, 0.34]], "hardest_pull_eV_per_Å": 2.36, "at_a_rise_of_Å": 0.89, "as_F_comes_clear": {"angle_from_the_normal_deg": 2, "kinetic_energy_of_its_sideways_motion_eV": 0.0, "kinetic_energy_of_the_slab_eV": 0.24, "largest_move_of_an_atom_of_the_slab_Å": 0.22}}, "tests_of_the_method": {"The frozen removal energy in r²SCAN on a shifted 2×2 mesh": {"eV": 5.71, "difference_eV": 0.29, "difference_%": 5.3}}, "structure": {"about": "In Å, with atoms counted from 0.", "cell": [[11.174, 0.0, 0.0], [-5.587, 9.677, 0.0], [0.0, 0.0, 24.6]], "symbols": ["H", "H", "H", "H", "H", "H", "O", "O", "O", "O", "O", "O", "O", "O", "O", "O", "O", "O", "Zn", "Zn", "Zn", "Zn", "Zn", "Zn", "Zn", "Zn", "Zn", "Zn", "Zn", "Zn", "O", "O", "O", "O", "O", "O", "O", "O", "O", "O", "O", "O", "Zn", "Zn", "Zn", "Zn", "Zn", "Zn", "Zn", "Zn", "Zn", "Zn", "Zn", "Zn", "O", "O", "O", "O", "O", "O", "O", "O", "O", "O", "O", "O", "Zn", "Zn", "Zn", "Zn", "Zn", "Zn", "Zn", "Zn", "Zn", "Zn", "Zn", "Zn", "O", "O", "O", "O", "O", "O", "O", "O", "O", "O", "O", "O", "Zn", "Zn", "Zn", "Zn", "Zn", "Zn", "Zn", "Zn", "Zn", "Zn", "Zn", "Zn", "F", "F", "F", "F", "F", "F"], "positions": [[0.863, 1.576, 2.0], [0.863, 8.027, 2.0], [6.45, 4.802, 2.0], [0.863, 4.802, 2.0], [6.45, 1.576, 2.0], [6.45, 8.027, 2.0], [0.86, 1.577, 2.964], [0.86, 8.028, 2.964], [6.447, 4.803, 2.964], [0.86, 4.803, 2.964], [6.447, 1.577, 2.964], [6.447, 8.029, 2.964], [-1.915, 9.648, 2.997], [3.672, 6.423, 2.997], [9.259, 3.197, 2.997], [3.672, 3.197, 2.997], [3.672, 9.648, 2.997], [-1.915, 6.423, 2.997], [-3.688, 9.642, 3.626], [1.898, 6.416, 3.626], [7.486, 3.19, 3.626], [1.898, 3.19, 3.626], [1.898, 9.642, 3.626], [-3.688, 6.416, 3.626], [-1.112, 8.036, 3.592], [4.475, 4.81, 3.592], [10.062, 1.585, 3.592], [4.475, 1.585, 3.592], [4.475, 8.036, 3.592], [-1.112, 4.81, 3.592], [-3.836, 9.63, 5.559], [1.752, 6.405, 5.559], [7.339, 3.179, 5.559], [1.752, 3.179, 5.559], [1.752, 9.63, 5.559], [7.339, 6.405, 5.559], [-0.981, 8.038, 5.586], [4.606, 4.812, 5.586], [10.193, 1.587, 5.586], [4.606, 1.587, 5.586], [4.606, 8.038, 5.586], [-0.981, 4.812, 5.586], [0.864, 1.565, 6.272], [0.864, 8.016, 6.272], [6.451, 4.79, 6.272], [0.864, 4.791, 6.272], [6.451, 1.565, 6.272], [6.451, 8.016, 6.272], [-1.949, 9.651, 6.166], [3.638, 6.425, 6.166], [9.225, 3.2, 6.166], [3.638, 3.2, 6.166], [3.638, 9.651, 6.166], [-1.949, 6.425, 6.166], [0.881, 1.574, 8.239], [0.895, 8.028, 8.236], [6.467, 4.804, 8.24], [0.88, 4.804, 8.24], [6.468, 1.574, 8.239], [6.483, 8.028, 8.236], [-2.001, 9.641, 8.141], [3.584, 6.42, 8.141], [9.164, 3.194, 8.139], [3.577, 3.194, 8.139], [3.587, 9.64, 8.141], [-2.004, 6.42, 8.141], [-3.806, 9.641, 8.973], [1.777, 6.415, 8.97], [7.359, 3.189, 8.962], [1.772, 3.189, 8.962], [1.782, 9.641, 8.971], [7.364, 6.415, 8.971], [-1.012, 8.028, 8.69], [4.55, 4.806, 8.698], [10.136, 1.583, 8.696], [4.55, 1.583, 8.696], [4.576, 8.027, 8.691], [-1.037, 4.806, 8.698], [-3.786, 9.645, 10.989], [1.804, 6.41, 10.989], [7.378, 3.189, 10.983], [1.791, 3.19, 10.982], [1.8, 9.644, 10.987], [7.391, 6.41, 10.991], [-1.039, 8.028, 10.628], [4.538, 4.799, 10.634], [10.121, 1.581, 10.632], [4.533, 1.583, 10.632], [4.55, 8.027, 10.627], [-1.05, 4.797, 10.635], [0.681, 1.59, 11.584], [0.699, 8.024, 11.577], [6.276, 4.794, 11.582], [0.69, 4.794, 11.583], [6.267, 1.59, 11.583], [6.286, 8.024, 11.578], [-1.866, 9.641, 11.296], [3.724, 6.416, 11.3], [9.29, 3.188, 11.295], [3.703, 3.191, 11.296], [3.72, 9.639, 11.296], [-1.862, 6.416, 11.299], [-0.288, 9.645, 12.674], [5.298, 6.413, 12.681], [-0.29, 3.189, 12.681], [-0.287, 6.413, 12.679], [5.295, 3.193, 12.681], [5.297, 9.641, 12.675]], "held_atoms": [0, 1, 2, 3, 4, 5, 6, 7, 8, 9, 10, 11, 12, 13, 14, 15, 16, 17, 18, 19, 20, 21, 22, 23, 24, 25, 26, 27, 28, 29, 30, 31, 32, 33, 34, 35, 36, 37, 38, 39, 40, 41, 42, 43, 44, 45, 46, 47, 48, 49, 50, 51, 52, 53], "kicked_atoms": [107], "direction_of_the_kick": [0, 0, 1], "moves_of_over_0.2_Å_by_the_end_of_the_trial_at_5.553_eV": {"O 78": [-0.11, 0.0, 0.19], "F 107": [0.04, 0.01, 2.85]}}, "notes_on_the_results": {"doubts": ["At 5.264 eV much binding remained where the trajectory stopped, 1.22 eV (23% of the kick). That usually means that the fragment still shares charge with the slab, which r²SCAN exaggerates. Any further loss to the slab is neglected.", "At 5.553 eV much binding remained where the trajectory stopped, 1.22 eV (22% of the kick). That usually means that the fragment still shares charge with the slab, which r²SCAN exaggerates. Any further loss to the slab is neglected."]}, "run_times": ["r²SCAN relaxation in VASP (108 atoms): 697 s on 32 vCPUs (AMD EPYC).", "single point in VASP (r²SCAN), 7 runs (107 to 108 atoms): 79 to 656 s each on 32 vCPUs (AMD EPYC).", "single points of a free atom or molecule in VASP, in several spin states (r²SCAN) (1 atoms): 45 s on 16 vCPUs (AMD EPYC).", "a leg of a r²SCAN trajectory in VASP, 6 runs (108 atoms): 1,024 to 5,093 s each on 32 vCPUs (AMD EPYC).", "single points in VASP (r²SCAN, r²SCAN+rVV10, PBEsol, RPBE), 2 runs (107 to 108 atoms): 283 to 364 s each on 32 vCPUs (AMD EPYC, Intel Xeon).", "single points of a free atom or molecule in VASP, in several spin states (r²SCAN, r²SCAN+rVV10, PBEsol, RPBE) (1 atoms): 59 s on 16 vCPUs (AMD EPYC).", "r²SCAN single point in VASP, with Bader's charges by critic2 (108 atoms): 112 s on 32 vCPUs (AMD EPYC).", "single points in VASP (r²SCAN, HSE06), 2 runs (107 to 108 atoms): 822 to 3,960 s each on 32 vCPUs (AMD EPYC).", "single points of a free atom or molecule in VASP, in several spin states (r²SCAN, HSE06) (1 atoms): 47 s on 16 vCPUs (AMD EPYC)."]}